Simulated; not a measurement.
{"fragment": "CH3O", "formula": "CH3O", "face": "tetragonal WSi₂(112)", "about": "Part of a network of reactions for the thermal atomic layer deposition of WSi2 on itself. The slab was cut from the crystal at rev-vdW-DF2's lattice (a = 3.226, c = 7.858 Å), and is 8.4 Å thick, with its lowest 57% of atoms held and Si outermost. In rev-vdW-DF2 it had the lowest surface energy of 19 endings of 9 low-index faces that aren't polar, each in its smallest cell, at chemical potentials midway between those of the film's equilibria with its two neighbouring solids. In rev-vdW-DF2's tests of this slab with Cl, CO and an adatom, a finer k-mesh than the energies' moved an energy of adsorption by up to 0.005 eV (0.3%), a wider cell (where the site was the same) by 0.04 eV (2.4%), and more held layers by 0.09 eV (5.5%), where the percentages are of those energies' mean size. Its outer atoms shift off their symmetric places, in patterns that lie within 0.02 eV a cell of one another. The film is taken to be this form of the crystal, though it may grow in another, or be amorphous.", "method": "Plane-wave PAW DFT. rev-vdW-DF2 made the structures and vibrations, from starts that learned potentials proposed, and r²SCAN+rVV10, optB88-vdW and RPBE are single points on those structures. optB88-vdW is close kin to rev-vdW-DF2, so their agreement shows little, and RPBE has no dispersion, so it binds large fragments too weakly. A star marks what is adsorbed. Each fragment is alone in its cell on a clean face, where a film that grows is crowded and rough. Energies are electronic, with no zero-point energy unless they say so. The slab is W24Si60, with its lowest 48 atoms held, in a cell of 1.24 nm² by 25 Å, with a dipole correction. Its k-mesh is 2×2 shifted for structures and 3×3 for energies, which are extrapolated from a Gaussian smearing of 0.2 eV. Each energy had a search for lower electronic states. rev-vdW-DF2's also tested for a magnet, and the other methods have spin only where it found one. Free molecules and solids were relaxed in rev-vdW-DF2 too, in cells and meshes of their own, and each method has one cutoff for them and the slab. Atoms count as bonded within 1.22 times the sum of their covalent radii plus 0.1 Å, and hollows of different stacking aren't told apart. Wavenumbers are with the slab held still, so by the reduced mass the stretch of a bond to one of its atoms is too low, by up to about half where that atom is much the lighter.", "search": "The learned potential PET-MAD relaxed 40 starts, which were made by docking it at random sites. It then tried 16 changes to the lowest. Another learned potential relaxed 96 more starts. DFT relaxed 5 of the proposed structures.", "known_errors": ["Against 9 binding energies of H, O and small molecules on Ru, Rh and Ir, derived from measurements, the mean absolute error was 0.33 eV (29% of the mean size) in rev-vdW-DF2, 0.49 (43%) in r²SCAN+rVV10, 0.33 (29%) in optB88-vdW and 0.29 (25%) in RPBE. In rev-vdW-DF2, all of them were too strong. RPBE's error is mostly that of NH₃ and two alkanes, which it binds too weakly or not at all. In rev-vdW-DF2, 7 differences between them of over 0.2 eV (0.61 on average) were 25% off, and 100% had the right sign. So rev-vdW-DF2 missed our pass mark (0.2 eV and 25%, with differences under 50% off and 85% right in sign). Trends between faces are barely tested. No measured case had a halogen, a precursor or a large ligand, or was on Mo or a compound.", "A random 75 early fragments were searched again, about three times as hard and from another seed. In rev-vdW-DF2 that found a state over 0.1 eV lower (3% of a mean formation energy) in 6 of them, by at most 0.8 eV. The larger ones among them had had about 50 to 65 starts on PET-MAD, where later ones have 112."], "first_starts_that_became_something_else_on_PET-MAD": {"HCHO* + H*": 1}, "formation_energy_eV": {"reaction": "CH4(g) + H2O(g) → CH3O* + 1.5 H2(g)", "rev-vdW-DF2": -0.39, "r²SCAN+rVV10": -0.41, "optB88-vdW": -0.49, "RPBE": 0.15, "range": "0.64 eV, 178% of their mean size (0.10 eV without RPBE)", "signs": "differ, but only by RPBE's"}, "in_rev-vdW-DF2": {"bonded": "O to 1 Si", "bonds_to_the_slab_Å": {"O5–Si(s)": [1.66]}, "own_bonds_Å": {"C1–H2": 1.1, "C1–H3": 1.1, "C1–H4": 1.1, "C1–O5": 1.43}, "bader_charge_e": -0.81, "bader_charges_e": {"C1": 0.49, "H2": 0.01, "H3": 0.03, "H4": 0.01, "O5": -1.34}, "work_function_eV": {"clean": 4.63, "with_it": 4.46}, "largest_move_of_a_slab_atom_Å": 0.12, "poses_and_their_eV_above_it_on_the_structures_mesh": [["O to 1 Si", 0.0], ["O to 1 Si", 0.04]], "structure_Å": "C1 0.00 0.00 2.61; H2 0.31 -1.05 2.46; H3 0.20 0.29 3.65; H4 -1.08 0.08 2.40; O5 0.74 0.88 1.76; Si(s) 0.78 0.83 0.11"}, "run_times": ["a search for a fragment's poses with the learned potential PET-MAD (89 atoms): 262 s on 16 vCPUs (AMD EPYC).", "relaxations with a learned potential, and not DFT (89 atoms): 13 s on one shared H100.", "rev-vdW-DF2 relaxation of a slab, 6 runs (84 to 89 atoms): 26 to 375 s each on 16 vCPUs (AMD EPYC).", "rev-vdW-DF2 single point on a slab, with a search for lower electronic states, 3 runs (84 to 89 atoms): 16 to 263 s each on 16 vCPUs (AMD EPYC).", "r²SCAN+rVV10 single point on a slab, with a search for lower electronic states, 2 runs (84 to 89 atoms): 82 to 159 s each on 16 vCPUs (AMD EPYC).", "optB88-vdW single point on a slab, with a search for lower electronic states, 2 runs (84 to 89 atoms): 29 to 50 s each on 16 vCPUs (AMD EPYC).", "RPBE single point on a slab, with a search for lower electronic states, 2 runs (84 to 89 atoms): 19 to 43 s each on 16 vCPUs (AMD EPYC).", "rev-vdW-DF2 force constants of an adsorbate by finite differences in the DFT code (89 atoms): 490 s on 16 vCPUs (AMD EPYC)."]}